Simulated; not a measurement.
{"material": "amorphous SiO₂/largely crystalline HfO₂ with an oxide layer of 75% La and 25% P", "family": "dipole layers between amorphous silica and largely crystalline hafnia", "design": {"dopant": "La", "codopant": "P", "share": 25}, "added_cations_1e14_per_cm2": {"La": 5.44, "P": 1.81}, "method": "Learned potentials made this structure. NEP89 quenched the two films, and PET-MAD relaxed them, and then, with every mass set to 25 u, melted the middle of the stack at 5000 K, held it at 3200 K for 4.5 ps, cooled it to 1400 K in 9 ps and then to 100 K, and relaxed it. r²SCAN at 500 eV (PAW, Γ point, dipole correction) then relaxed it for up to 12 steps, towards 0.12 eV/Å. Atoms tagged 0 stayed where the potentials put them, and those tagged 2 moved as one body. The undoped stacks' and crystalline oxides' values were calculated beforehand in the DFT code, with the same PAW files. A threshold shift is the vacuum step of a blank, which is the same stack with a layer of HfO₂, less this stack's. In trials with P alone, no chain of bonds joined the silica to the hafnia in 3 of 16 cells. The shift of such a cell is that of two separate faces with the oxide between them, and not of a bonded gate stack.", "check_against_measurements": "This method missed its check: for six elements, differences between mean shifts were 0.32 V off, where 0.25 was allowed and predicting no change gives 0.44. That supports a large change's direction, and not its size. The other quantities are unchecked. No measured shift was compared for P.", "limits": "There is no silicon channel, gate metal or fixed charge, and the layer was put at the interface by hand. The potentials have no explicit long-range electrostatics. PET-MAD's energies favour large dipoles more than r²SCAN's do, so it probably exaggerates differences between layers. The slab's free faces can set its gap. The melt's height is fixed by an assumed volume for each oxide, which the added thickness mostly repeats.", "note": "This is one small glass. Its step scatters from glass to glass by 0.6 to 1.2 V, depending on the layer, so only the mean of many is a prediction. A state's shares are as the DFT code divides it among the atoms, and another division would give other shares.", "zero_of_the_shifts": "The blank only adds HfO₂ to HfO₂, which should shift nothing, yet its vacuum step lies 0.26 ± 0.05 V from that of the stack with no layer, for an unknown cause. So the zero of these shifts is unsure by about that much, and those from the blank were mostly more negative than the measured ones.", "threshold_shift_of_all_cells_V": {"mean": -0.515, "standard_error": 0.074, "cells": 128, "mean_from_the_stack_with_no_layer": -0.25}, "r2SCAN": {"vacuum_step_hafnia_less_silica_eV": -0.986, "slab_gap_eV": 3.607, "highest_filled_state_shares": {"O": 0.96, "Si": 0.0, "Hf": 0.03, "La": 0.01, "P": 0.0}, "lowest_empty_state_shares": {"O": 0.41, "Si": 0.0, "Hf": 0.58, "La": 0.01, "P": 0.0}, "threshold_shift_V": -0.585, "largest_force_left_eV_per_angstrom": 0.085, "dopants": {"La": {"effective_coordination_number": 5.03, "oxygen_bond_angstrom": 2.4, "share_of_its_oxygens_on_Si": 0.05, "share_of_its_oxygens_on_Hf": 0.76}, "P": {"effective_coordination_number": 3.97, "oxygen_bond_angstrom": 1.543, "share_of_its_oxygens_on_Si": 0.0, "share_of_its_oxygens_on_Hf": 0.62}}, "Si_O_Si_bridges": 47, "oxygens_on_one_Si": 2, "O_O_bonds": 0}, "structure_from_the_learned_potentials": {"cell_angstrom": [10.5, 10.5, 30.0], "elements": "O Si Si O O Si Si O O Si O O O O O O Si Si O O O O O Si O O O O O Si O O Si Si Si O O O O O Si O Si O O Si O Si O O O O O O Si Si Si O Si O Si O O O O O Si Si Si O O O O O O O Hf O O Hf Hf O Hf O Hf O O Hf O O O Hf O O Hf O Hf O O Hf O O O O Hf O O O Hf Hf O O O Hf O Hf O Hf O O O Hf O Hf O Hf O O O Hf O O Hf O O Hf O Hf O O O Hf O O La O O O O O P O O O La La O O La O La O La O O P", "tags": "0111011010010010000011001111000001011000110100110100011000110100110110001221211212112121121222211112112222122112222121112112211212111221221121221111111111111111111111", "positions_angstrom": [[3.617, 1.126, 7.477], [0.279, 0.684, 11.664], [7.922, 0.563, 11.962], [7.978, 0.737, 10.341], [2.63, 7.328, 5.651], [7.038, 5.599, 11.61], [3.122, 1.397, 11.56], [6.095, 4.151, 5.888], [7.106, 6.784, 12.732], [1.507, 3.139, 6.273], [9.418, 0.23, 6.104], [2.018, 8.434, 10.01], [2.141, 4.634, 6.034], [0.182, 6.115, 6.096], [6.11, 2.833, 10.233], [10.441, 2.784, 5.941], [6.279, 2.517, 6.078], [1.749, 6.162, 6.427], [7.219, 9.412, 6.956], [8.988, 1.961, 8.027], [3.635, 10.411, 11.834], [9.414, 0.987, 12.524], [2.459, 2.173, 5.377], [8.832, 9.543, 7.057], [6.33, 4.264, 12.361], [4.744, 8.166, 11.283], [8.53, 7.869, 10.866], [1.638, 1.526, 16.18], [9.32, 8.074, 6.661], [2.61, 7.685, 8.746], [4.846, 8.746, 6.418], [6.202, 2.205, 7.677], [6.778, 5.261, 6.878], [8.216, 8.049, 12.498], [9.443, 6.507, 7.032], [0.005, 1.2, 10.14], [6.78, 1.613, 12.475], [1.699, 2.822, 7.868], [9.465, 6.393, 8.664], [7.808, 2.2, 5.626], [1.214, 8.181, 11.381], [5.987, 6.062, 10.482], [3.26, 8.761, 6.194], [0.33, 6.843, 11.029], [5.09, 1.649, 5.361], [9.194, 1.832, 6.403], [2.941, 1.647, 9.981], [3.826, 8.898, 12.396], [9.324, 9.931, 8.556], [8.512, 5.324, 10.943], [3.969, 6.852, 9.06], [2.619, 8.9, 7.672], [6.53, 4.688, 8.378], [1.611, 1.469, 12.202], [5.854, 2.757, 11.808], [3.077, 2.262, 8.504], [6.088, 8.315, 7.324], [6.265, 6.781, 6.833], [9.377, 6.593, 10.292], [4.262, 2.473, 12.133], [3.602, 1.123, 5.846], [3.753, 3.786, 15.713], [8.343, 5.433, 6.534], [1.749, 6.509, 8.034], [7.542, 9.57, 12.502], [9.368, 7.79, 13.552], [5.746, 3.326, 8.755], [9.184, 0.885, 9.248], [5.198, 7.372, 9.978], [5.972, 8.356, 8.956], [3.092, 10.142, 5.344], [4.138, 3.494, 8.604], [1.732, 2.749, 21.049], [0.275, 7.942, 22.633], [0.323, 9.694, 24.588], [7.212, 2.257, 18.136], [1.689, 9.692, 23.113], [7.654, 7.29, 17.703], [5.338, 0.64, 19.04], [6.938, 2.685, 23.131], [0.938, 7.676, 20.223], [5.527, 0.94, 22.643], [5.95, 4.499, 20.219], [2.794, 0.762, 19.698], [9.53, 4.436, 24.223], [4.168, 5.632, 20.49], [8.382, 9.689, 24.653], [9.744, 4.463, 20.504], [0.42, 9.564, 11.683], [8.049, 4.435, 22.844], [1.037, 7.236, 18.188], [6.938, 6.186, 23.131], [3.125, 9.69, 24.647], [8.384, 6.189, 24.653], [1.689, 2.691, 23.11], [4.328, 9.682, 20.956], [4.53, 7.584, 20.902], [6.609, 6.289, 21.044], [6.567, 3.939, 15.899], [6.941, 9.687, 23.126], [2.877, 8.066, 19.797], [5.86, 5.067, 18.25], [5.568, 2.685, 24.603], [5.522, 4.435, 22.645], [1.688, 6.192, 23.112], [2.804, 7.942, 22.829], [9.45, 2.096, 20.393], [8.053, 7.937, 22.839], [9.528, 7.938, 24.223], [2.587, 4.39, 20.05], [5.762, 7.035, 15.529], [5.524, 7.931, 22.644], [8.383, 2.685, 24.656], [9.53, 0.939, 24.222], [5.569, 6.184, 24.604], [3.914, 9.576, 18.741], [0.273, 4.44, 22.631], [4.522, 1.195, 20.734], [6.036, 0.786, 15.668], [5.514, 8.071, 19.297], [0.325, 2.691, 24.588], [0.802, 1.063, 20.271], [4.226, 3.179, 19.858], [4.271, 4.439, 24.225], [5.568, 9.688, 24.594], [7.943, 4.149, 17.335], [1.681, 6.001, 21.039], [2.806, 0.94, 22.827], [9.38, 5.355, 16.629], [4.271, 7.938, 24.225], [6.502, 2.564, 20.974], [7.184, 9.988, 21.026], [7.711, 1.158, 19.844], [2.802, 4.444, 22.829], [0.324, 6.189, 24.589], [5.838, 9.322, 15.294], [0.277, 0.945, 22.631], [4.273, 0.938, 24.223], [0.826, 9.619, 20.814], [8.053, 4.434, 19.512], [8.055, 0.938, 22.836], [5.717, 7.006, 17.496], [3.126, 2.69, 24.64], [3.126, 6.192, 24.644], [4.994, 2.367, 16.999], [4.547, 8.96, 13.799], [1.573, 6.142, 16.051], [9.72, 6.526, 20.329], [9.303, 2.807, 16.625], [0.576, 4.088, 19.182], [1.205, 0.31, 16.994], [0.134, 9.933, 16.32], [2.435, 9.968, 17.377], [5.148, 9.13, 17.116], [0.824, 3.803, 16.654], [9.474, 7.57, 15.916], [3.498, 7.25, 17.34], [8.425, 10.225, 18.665], [5.046, 5.063, 14.617], [2.399, 8.061, 12.497], [8.387, 0.696, 16.523], [0.51, 0.895, 18.283], [7.936, 8.139, 19.849], [2.537, 5.141, 18.124], [7.786, 9.147, 15.479], [2.187, 6.501, 17.4]]}, "structure_after_r2SCAN": {"cell_angstrom": [10.5, 10.5, 30.0], "elements": "O Si Si O O Si Si O O Si O O O O O O Si Si O O O O O Si O O O O O Si O O Si Si Si O O O O O Si O Si O O Si O Si O O O O O O Si Si Si O Si O Si O O O O O Si Si Si O O O O O O O Hf O O Hf Hf O Hf O Hf O O Hf O O O Hf O O Hf O Hf O O Hf O O O O Hf O O O Hf Hf O O O Hf O Hf O Hf O O O Hf O Hf O Hf O O O Hf O O Hf O O Hf O Hf O O O Hf O O La O O O O O P O O O La La O O La O La O La O O P", "tags": "0111011010010010000011001111000001011000110100110100011000110100110110001221211212112121121222211112112222122112222121112112211212111221221121221111111111111111111111", "positions_angstrom": [[3.617, 1.126, 7.477], [0.261, 0.696, 11.663], [7.896, 0.591, 11.93], [7.956, 0.768, 10.31], [2.63, 7.328, 5.651], [7.021, 5.607, 11.606], [3.088, 1.415, 11.543], [6.095, 4.151, 5.888], [7.073, 6.812, 12.705], [1.507, 3.139, 6.273], [9.418, 0.23, 6.104], [1.985, 8.42, 9.997], [2.141, 4.634, 6.034], [0.182, 6.115, 6.096], [6.098, 2.85, 10.237], [10.441, 2.784, 5.941], [6.279, 2.517, 6.078], [1.749, 6.162, 6.427], [7.219, 9.412, 6.956], [8.988, 1.961, 8.027], [3.584, 10.408, 11.679], [9.385, 1.0, 12.501], [2.459, 2.173, 5.377], [8.832, 9.543, 7.057], [6.297, 4.291, 12.354], [4.735, 8.14, 11.311], [8.512, 7.882, 10.842], [1.453, 2.008, 16.138], [9.32, 8.074, 6.661], [2.61, 7.685, 8.746], [4.846, 8.746, 6.418], [6.202, 2.205, 7.677], [6.778, 5.261, 6.878], [8.159, 8.095, 12.465], [9.443, 6.507, 7.032], [-0.001, 1.206, 10.135], [6.771, 1.647, 12.464], [1.699, 2.822, 7.868], [9.465, 6.393, 8.664], [7.808, 2.2, 5.626], [1.194, 8.196, 11.381], [5.982, 6.064, 10.467], [3.26, 8.761, 6.194], [0.306, 6.85, 11.056], [5.09, 1.649, 5.361], [9.194, 1.832, 6.403], [2.888, 1.688, 9.975], [3.799, 8.955, 12.36], [9.324, 9.931, 8.556], [8.5, 5.336, 10.952], [3.969, 6.852, 9.06], [2.619, 8.9, 7.672], [6.53, 4.688, 8.378], [1.589, 1.482, 12.21], [5.825, 2.782, 11.813], [3.077, 2.262, 8.504], [6.088, 8.315, 7.324], [6.265, 6.781, 6.833], [9.364, 6.601, 10.296], [4.24, 2.468, 12.12], [3.602, 1.123, 5.846], [3.609, 4.196, 15.631], [8.343, 5.433, 6.534], [1.749, 6.509, 8.034], [7.471, 9.601, 12.419], [9.287, 7.908, 13.549], [5.746, 3.326, 8.755], [9.181, 0.887, 9.246], [5.192, 7.379, 9.984], [5.972, 8.356, 8.956], [3.092, 10.142, 5.344], [4.138, 3.494, 8.604], [1.463, 3.172, 21.015], [0.011, 8.341, 22.608], [0.06, 10.092, 24.563], [7.019, 2.622, 18.1], [1.426, 10.09, 23.088], [7.43, 7.654, 17.717], [5.102, 1.022, 18.993], [6.675, 3.083, 23.106], [0.701, 8.082, 20.209], [5.263, 1.338, 22.618], [5.711, 4.885, 20.182], [2.548, 1.149, 19.687], [9.266, 4.834, 24.198], [3.925, 6.015, 20.468], [8.118, 10.088, 24.628], [9.54, 4.852, 20.463], [0.404, 9.578, 11.667], [7.786, 4.833, 22.82], [0.784, 7.72, 18.15], [6.674, 6.584, 23.106], [2.861, 10.088, 24.622], [8.12, 6.588, 24.628], [1.425, 3.089, 23.085], [4.093, 10.069, 20.91], [4.277, 7.972, 20.879], [6.36, 6.673, 21.02], [6.418, 4.283, 15.872], [6.678, 10.085, 23.102], [2.627, 8.464, 19.786], [5.632, 5.421, 18.219], [5.304, 3.084, 24.579], [5.259, 4.833, 22.62], [1.424, 6.59, 23.088], [2.541, 8.34, 22.804], [9.222, 2.501, 20.348], [7.789, 8.335, 22.815], [9.265, 8.336, 24.198], [2.354, 4.792, 20.01], [5.605, 7.364, 15.528], [5.26, 8.329, 22.619], [8.119, 3.083, 24.632], [9.267, 1.337, 24.197], [5.305, 6.582, 24.579], [3.713, 9.938, 18.68], [0.009, 4.839, 22.606], [4.282, 1.571, 20.69], [5.86, 1.126, 15.604], [5.264, 8.429, 19.277], [0.062, 3.089, 24.564], [0.576, 1.457, 20.213], [3.973, 3.565, 19.788], [4.008, 4.837, 24.2], [5.304, 10.086, 24.569], [7.764, 4.51, 17.326], [1.429, 6.39, 21.012], [2.543, 1.338, 22.802], [9.182, 5.743, 16.601], [4.008, 8.336, 24.2], [6.257, 2.954, 20.94], [6.923, 10.397, 21.006], [7.49, 1.546, 19.828], [2.539, 4.842, 22.804], [0.061, 6.588, 24.564], [5.717, 9.66, 15.281], [0.014, 1.343, 22.606], [4.009, 1.336, 24.199], [0.571, 10.025, 20.793], [7.835, 4.816, 19.492], [7.792, 1.336, 22.812], [5.512, 7.363, 17.488], [2.862, 3.089, 24.615], [2.862, 6.591, 24.619], [4.804, 2.728, 16.926], [4.49, 9.158, 13.757], [1.365, 6.654, 16.024], [9.492, 6.923, 20.273], [9.127, 3.202, 16.599], [0.348, 4.49, 19.105], [1.046, 0.765, 16.922], [0.015, 10.364, 16.222], [2.32, 10.478, 17.279], [5.022, 9.493, 17.094], [0.628, 4.267, 16.583], [9.357, 7.93, 15.93], [3.256, 7.772, 17.358], [8.246, 10.615, 18.684], [4.969, 5.414, 14.537], [2.387, 8.089, 12.487], [8.24, 1.07, 16.533], [0.317, 1.282, 18.217], [7.688, 8.518, 19.854], [2.296, 5.634, 18.098], [7.664, 9.513, 15.447], [1.957, 6.995, 17.386]]}, "run_times": ["melt and quench of 2 cells with the learned potential PET-MAD, 64 runs (166 atoms): 2,518 to 6,995 s each on 4 vCPUs (AMD EPYC, Intel Xeon).", "r²SCAN relaxation, 128 runs (166 atoms): 120 to 967 s each on 16 vCPUs (AMD EPYC, Intel Xeon).", "HSE06 single point, 4 runs (166 atoms): 465 to 1,938 s each on 16 vCPUs (AMD EPYC, Intel Xeon)."]}